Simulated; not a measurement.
{"formula": "FePd5Te", "space_group": "P4/mmm", "property": "plasma frequency and Fermi velocity", "method": {"name": "r²SCAN", "program": "The DFT code and BoltzTraP2 26.3.1", "known_error": "In our tests on 28 metals, its plasma frequencies missed the measured ones by 13% in the median and were mostly too high, most of all in the magnets Fe and FeSn, at 1.7 and 2.6 times the measured."}, "notes": ["BoltzTraP2 interpolated the bands from 1500 irreducible k-points. The sums over the Fermi surface are at 300 K, without spin–orbit coupling. The plasma frequency is Drude's, unscreened. All electrons are taken to have one mean free path λ, which isn't calculated. Correlations that make electrons heavier are left out.", "These are the figures of the magnetic order that is given, and can change much with that order.", "The remaining notes are on the crystal's structure and ground state.", "r²SCAN can give a metal moments that are too large, or that the real one lacks, and can choose the wrong order."], "values": {"plasma_frequency_eV": 2.53, "rms_fermi_velocity_1e5_m_per_s": 2.68, "resistivity_times_mean_free_path_1e-16_ohm_m2": 23.3, "lowest_plasma_frequency_eV": 2.19, "highest_plasma_frequency_eV": 2.68, "resistivity_times_mean_free_path_along_best_axis_1e-16_ohm_m2": 19.7, "resistivity_times_mean_free_path_along_worst_axis_1e-16_ohm_m2": 37.0}, "structure": {"cell": {"a": 3.969, "c": 7.396}, "sites": [["Fe", "1a", 0, 0, 0], ["Pd", "1c", 0.5, 0.5, 0], ["Pd", "4i", 0, 0.5, 0.2526], ["Te", "1d", 0.5, 0.5, 0.5]], "relaxed_in": "r²SCAN", "starting_structure": "a calculated one from the Alexandria database"}, "ground_state": {"method": "r²SCAN", "program": "dft", "energy_above_hull_meV_per_atom": 27, "magnetic_order": "antiferromagnetic"}, "notes_on_the_results": {"notes": ["The plasma frequency is 2.68 eV in the ab plane and 2.19 along c, with a root mean square of 2.53. On their own k-mesh, these sums have 0.57 states per eV and atom at the Fermi level.", "The resistivity times λ is 19.7 × 10⁻¹⁶ Ω m² in the ab plane and 37.0 along c, with a harmonic mean of 23.3."]}, "run_times": {"this_property": ["r²SCAN single point with band energies, 14 runs (14 atoms, 392 k-points, spin-polarised): from 25 s (bands at 45 k-points) to 91 s (bands at 300 k-points) on 16 vCPUs (AMD EPYC), summing to 15 min.", "BoltzTraP2, band interpolation and Boltzmann transport, 5 runs (14 atoms, 20 bands): from 5 s (45 irreducible k-points) to 28 s (1,500 irreducible k-points) on 4 vCPUs (AMD EPYC), summing to 54 s.", "Together these used 4.2 vCPU-hours."]}}